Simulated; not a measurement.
{"material": "amorphous SiO₂/largely crystalline HfO₂ with an oxide layer of 75% Ga and 25% Nb", "family": "dipole layers between amorphous silica and largely crystalline hafnia", "design": {"dopant": "Nb", "codopant": "Ga", "share": 75}, "added_cations_1e14_per_cm2": {"Ga": 5.44, "Nb": 1.81}, "method": "Learned potentials made this structure. NEP89 quenched the two films, and PET-MAD relaxed them, and then, with every mass set to 25 u, melted the middle of the stack at 5000 K, held it at 3200 K for 4.5 ps, cooled it to 1400 K in 9 ps and then to 100 K, and relaxed it. r²SCAN at 500 eV (PAW, Γ point, dipole correction) then relaxed it for up to 12 steps, towards 0.12 eV/Å. Atoms tagged 0 stayed where the potentials put them, and those tagged 2 moved as one body. The undoped stacks' and crystalline oxides' values were calculated beforehand in the DFT code, with the same PAW files. A threshold shift is the vacuum step of a blank, which is the same stack with a layer of HfO₂, less this stack's.", "check_against_measurements": "This method missed its check: for six elements, differences between mean shifts were 0.32 V off, where 0.25 was allowed and predicting no change gives 0.44. That supports a large change's direction, and not its size. The other quantities are unchecked. No measured shift was compared for Ga. No measured shift was compared for Nb.", "limits": "There is no silicon channel, gate metal or fixed charge, and the layer was put at the interface by hand. The potentials have no explicit long-range electrostatics. PET-MAD's energies favour large dipoles more than r²SCAN's do, so it probably exaggerates differences between layers. The slab's free faces can set its gap. The melt's height is fixed by an assumed volume for each oxide, which the added thickness mostly repeats.", "note": "This is one small glass. Its step scatters from glass to glass by 0.6 to 1.2 V, depending on the layer, so only the mean of many is a prediction. A state's shares are as the DFT code divides it among the atoms, and another division would give other shares.", "zero_of_the_shifts": "The blank only adds HfO₂ to HfO₂, which should shift nothing, yet its vacuum step lies 0.26 ± 0.05 V from that of the stack with no layer, for an unknown cause. So the zero of these shifts is unsure by about that much, and those from the blank were mostly more negative than the measured ones.", "threshold_shift_of_all_cells_V": {"mean": 0.107, "standard_error": 0.062, "cells": 126, "mean_from_the_stack_with_no_layer": 0.369}, "r2SCAN": {"vacuum_step_hafnia_less_silica_eV": -1.359, "slab_gap_eV": 4.16, "highest_filled_state_shares": {"Si": 0.0, "O": 0.94, "Hf": 0.05, "Ga": 0.0, "Nb": 0.0}, "lowest_empty_state_shares": {"Si": 0.03, "O": 0.38, "Hf": 0.04, "Ga": 0.02, "Nb": 0.53}, "threshold_shift_V": -0.242, "largest_force_left_eV_per_angstrom": 0.094, "dopants": {"Ga": {"effective_coordination_number": 4.28, "oxygen_bond_angstrom": 1.875, "share_of_its_oxygens_on_Si": 0.2, "share_of_its_oxygens_on_Hf": 0.7}, "Nb": {"effective_coordination_number": 3.94, "oxygen_bond_angstrom": 1.841, "share_of_its_oxygens_on_Si": 0.38, "share_of_its_oxygens_on_Hf": 0.38}}, "Si_O_Si_bridges": 43, "oxygens_on_one_Si": 10, "O_O_bonds": 0}, "structure_from_the_learned_potentials": {"cell_angstrom": [10.5, 10.5, 29.0], "elements": "Si Si Si Si O Si O O O O O O O O Si O Si O O O O Si Si O Si O Si Si O Si O Si O O Si O O Si Si O Si O O O Si O Si O O O O O O O O Si O O O Si O O O O O O Si O O O Si O O O O Hf Hf Hf O O Hf O Hf O Hf O O Hf O O Hf Hf O O Hf Hf O O Hf Hf O O O O Hf O O Hf O Hf O O Hf O O O O O O O Hf O O O O Hf Hf O O O O O Hf Hf O O O O O O O O Hf Hf O Ga O Ga O Ga O Ga O O O Ga O O O O Ga Nb O O Nb O", "tags": "1011010101001010100110011001000000101001000111001101111100101101010111101222222221111221111221211111112211122121212122121112112122111222121222221111111111111111111111", "positions_angstrom": [[5.437, 10.436, 12.128], [0.029, 0.477, 6.39], [0.813, 10.422, 11.334], [1.953, 2.126, 10.114], [0.359, 4.674, 5.751], [9.94, 3.427, 10.868], [9.82, 3.483, 7.773], [4.49, 9.227, 16.022], [0.684, 6.24, 7.961], [9.862, 0.283, 12.009], [0.181, 1.954, 5.739], [3.672, 9.9, 8.042], [0.483, 7.229, 10.319], [10.15, 7.222, 5.762], [4.427, 3.878, 9.711], [7.643, 7.976, 5.84], [10.397, 6.016, 9.387], [6.54, 6.491, 7.638], [8.519, 3.264, 5.47], [4.754, 10.13, 10.656], [9.887, 7.23, 15.417], [5.299, 6.483, 8.65], [2.772, 0.63, 7.441], [5.007, 1.381, 12.761], [3.862, 9.601, 14.586], [7.267, 3.893, 7.692], [9.726, 9.904, 8.911], [3.058, 6.963, 13.7], [4.418, 3.445, 8.141], [9.18, 8.419, 6.266], [9.658, 9.838, 5.591], [4.358, 3.107, 6.571], [4.987, 6.878, 5.559], [2.139, 1.494, 8.669], [9.925, 3.217, 14.022], [1.559, 10.446, 6.599], [8.678, 8.506, 12.587], [0.732, 6.16, 6.331], [6.57, 6.749, 6.05], [5.271, 8.014, 9.218], [3.713, 6.039, 6.222], [9.44, 8.628, 7.886], [3.912, 6.239, 7.826], [5.317, 3.279, 10.941], [4.138, 9.15, 9.47], [2.608, 6.826, 12.134], [8.556, 4.02, 8.647], [9.779, 0.637, 7.835], [1.328, 9.06, 12.025], [9.386, 4.672, 14.32], [2.232, 6.563, 5.829], [0.371, 2.348, 10.154], [5.11, 5.369, 9.796], [4.897, 9.449, 13.303], [8.498, 3.302, 10.098], [8.519, 9.842, 11.694], [7.074, 5.351, 5.399], [8.817, 5.601, 8.97], [9.852, 3.099, 12.415], [9.993, 3.36, 6.162], [0.187, 4.81, 10.459], [2.051, 1.014, 11.331], [3.708, 4.437, 5.874], [0.588, 10.005, 9.76], [3.584, 1.677, 6.482], [3.212, 3.806, 13.247], [7.146, 3.866, 6.068], [2.915, 3.44, 10.228], [2.846, 8.348, 10.002], [8.555, 9.75, 10.045], [1.797, 7.81, 11.102], [5.812, 2.971, 5.837], [0.73, 2.833, 19.986], [0.639, 6.644, 23.548], [7.642, 6.644, 23.541], [4.142, 0.025, 22.07], [5.891, 2.69, 23.171], [7.641, 0.027, 22.072], [5.891, 4.16, 21.778], [9.394, 6.689, 21.585], [9.39, 2.689, 23.177], [3.215, 0.565, 14.761], [4.377, 9.578, 17.944], [6.112, 3.283, 18.475], [7.664, 9.562, 18.438], [5.892, 6.688, 21.585], [9.392, 4.161, 21.787], [5.963, 5.674, 15.371], [0.549, 5.57, 19.967], [5.232, 5.653, 17.363], [2.335, 1.583, 16.223], [7.642, 5.275, 22.068], [7.637, 3.837, 23.598], [9.43, 5.85, 17.985], [0.642, 5.277, 22.073], [4.131, 4.01, 18.032], [7.581, 4.777, 16.465], [7.685, 8.115, 19.849], [0.414, 4.258, 18.38], [2.338, 1.567, 19.393], [3.905, 2.895, 19.821], [0.595, 4.956, 16.39], [2.388, 1.441, 21.588], [2.39, 9.413, 21.787], [9.617, 1.621, 19.521], [0.62, 0.236, 19.806], [3.776, 1.805, 17.701], [0.639, 0.027, 22.074], [5.893, 1.437, 21.588], [5.83, 6.87, 19.37], [2.388, 6.692, 21.59], [2.378, 4.97, 18.313], [4.141, 5.276, 22.069], [6.002, 0.305, 18.063], [4.143, 6.642, 23.543], [1.758, 7.623, 17.513], [9.39, 9.412, 21.782], [4.142, 3.835, 23.596], [4.076, 0.247, 19.91], [5.892, 9.41, 21.781], [5.573, 1.654, 19.513], [7.719, 0.521, 19.948], [7.412, 5.529, 19.752], [0.641, 1.395, 23.548], [8.902, 0.77, 17.681], [9.505, 7.13, 19.521], [2.391, 2.689, 23.174], [0.634, 0.266, 15.804], [7.64, 9.086, 23.598], [0.638, 9.087, 23.599], [0.853, 8.039, 19.845], [1.082, 2.323, 17.682], [2.422, 6.695, 19.431], [2.39, 7.94, 23.175], [4.142, 9.084, 23.597], [0.641, 3.837, 23.601], [8.368, 9.667, 15.333], [7.641, 1.394, 23.547], [4.261, 5.576, 19.897], [4.14, 1.393, 23.542], [2.391, 4.162, 21.784], [9.391, 1.44, 21.591], [5.892, 7.938, 23.171], [9.39, 7.938, 23.171], [9.037, 3.321, 18.648], [9.206, 5.514, 15.935], [1.949, 6.08, 14.567], [7.598, 4.403, 18.266], [9.568, 8.789, 18.162], [8.576, 8.082, 14.351], [7.262, 6.96, 14.871], [0.91, 9.237, 18.411], [6.136, 8.299, 17.93], [7.056, 10.485, 12.024], [8.994, 2.05, 14.722], [2.125, 4.258, 14.814], [3.251, 3.545, 16.074], [0.944, 2.861, 14.603], [5.95, 4.058, 14.044], [4.476, 6.395, 14.172], [1.061, 6.794, 16.078], [9.378, 0.597, 15.854], [2.326, 10.349, 17.866], [3.975, 8.03, 19.223], [4.868, 3.233, 12.804], [2.747, 8.442, 14.284]]}, "structure_after_r2SCAN": {"cell_angstrom": [10.5, 10.5, 29.0], "elements": "Si Si Si Si O Si O O O O O O O O Si O Si O O O O Si Si O Si O Si Si O Si O Si O O Si O O Si Si O Si O O O Si O Si O O O O O O O O Si O O O Si O O O O O O Si O O O Si O O O O Hf Hf Hf O O Hf O Hf O Hf O O Hf O O Hf Hf O O Hf Hf O O Hf Hf O O O O Hf O O Hf O Hf O O Hf O O O O O O O Hf O O O O Hf Hf O O O O O Hf Hf O O O O O O O O Hf Hf O Ga O Ga O Ga O Ga O O O Ga O O O O Ga Nb O O Nb O", "tags": "1011010101001010100110011001000000101001000111001101111100101101010111101222222221111221111221211111112211122121212122121112112122111222121222221111111111111111111111", "positions_angstrom": [[5.394, 10.317, 12.056], [0.029, 0.477, 6.39], [0.793, 10.391, 11.343], [1.914, 2.141, 10.097], [0.359, 4.674, 5.751], [9.915, 3.405, 10.819], [9.82, 3.483, 7.773], [4.345, 9.083, 15.769], [0.684, 6.24, 7.961], [9.822, 0.142, 12.025], [0.181, 1.954, 5.739], [3.672, 9.9, 8.042], [0.419, 7.257, 10.278], [10.15, 7.222, 5.762], [4.401, 3.877, 9.698], [7.643, 7.976, 5.84], [10.38, 6.01, 9.38], [6.54, 6.491, 7.638], [8.519, 3.264, 5.47], [4.716, 10.146, 10.575], [9.775, 7.038, 15.169], [5.299, 6.483, 8.65], [2.772, 0.63, 7.441], [5.013, 1.238, 12.755], [3.688, 9.412, 14.35], [7.267, 3.893, 7.692], [9.726, 9.904, 8.911], [2.958, 6.753, 13.512], [4.418, 3.445, 8.141], [9.18, 8.419, 6.266], [9.658, 9.838, 5.591], [4.358, 3.107, 6.571], [4.987, 6.878, 5.559], [2.139, 1.494, 8.669], [9.793, 3.007, 13.905], [1.559, 10.446, 6.599], [8.648, 8.312, 12.37], [0.732, 6.16, 6.331], [6.57, 6.749, 6.05], [5.275, 8.007, 9.221], [3.713, 6.039, 6.222], [9.44, 8.628, 7.886], [3.912, 6.239, 7.826], [5.277, 3.19, 10.888], [4.123, 9.13, 9.43], [2.56, 6.702, 11.938], [8.556, 4.02, 8.647], [9.779, 0.637, 7.835], [1.386, 9.032, 11.972], [9.252, 4.47, 14.149], [2.232, 6.563, 5.829], [0.342, 2.379, 10.036], [5.107, 5.358, 9.795], [4.75, 9.258, 13.099], [8.463, 3.294, 10.08], [8.482, 9.728, 11.622], [7.074, 5.351, 5.399], [8.817, 5.601, 8.97], [9.832, 2.903, 12.306], [9.993, 3.36, 6.162], [0.144, 4.82, 10.486], [1.962, 1.05, 11.337], [3.708, 4.437, 5.874], [0.575, 9.996, 9.766], [3.584, 1.677, 6.482], [3.088, 3.602, 13.133], [7.146, 3.866, 6.068], [2.877, 3.46, 10.204], [2.82, 8.319, 9.908], [8.516, 9.775, 9.988], [1.776, 7.787, 11.005], [5.812, 2.971, 5.837], [0.526, 2.556, 19.696], [0.419, 6.34, 23.243], [7.422, 6.34, 23.236], [3.922, -0.279, 21.765], [5.671, 2.386, 22.866], [7.421, -0.277, 21.767], [5.671, 3.856, 21.473], [9.173, 6.385, 21.28], [9.17, 2.385, 22.872], [2.985, 0.349, 14.455], [4.157, 9.303, 17.696], [5.919, 2.982, 18.202], [7.45, 9.277, 18.132], [5.672, 6.384, 21.28], [9.172, 3.856, 21.482], [5.836, 5.491, 15.203], [0.324, 5.288, 19.668], [5.074, 5.406, 17.174], [2.125, 1.335, 15.949], [7.422, 4.971, 21.763], [7.417, 3.533, 23.293], [9.282, 5.611, 17.666], [0.422, 4.973, 21.768], [3.94, 3.733, 17.804], [7.406, 4.532, 16.238], [7.472, 7.829, 19.538], [0.23, 3.986, 18.083], [2.127, 1.28, 19.111], [3.702, 2.6, 19.552], [0.5, 4.73, 16.118], [2.168, 1.136, 21.283], [2.17, 9.109, 21.482], [9.414, 1.348, 19.23], [0.401, -0.052, 19.51], [3.568, 1.508, 17.446], [0.419, -0.277, 21.769], [5.673, 1.133, 21.283], [5.622, 6.581, 19.063], [2.167, 6.387, 21.285], [2.184, 4.687, 18.071], [3.921, 4.972, 21.764], [5.791, 0.011, 17.779], [3.923, 6.338, 23.238], [1.619, 7.372, 17.254], [9.17, 9.108, 21.477], [3.922, 3.531, 23.291], [3.867, -0.053, 19.613], [5.672, 9.105, 21.476], [5.372, 1.351, 19.22], [7.5, 0.239, 19.646], [7.239, 5.245, 19.46], [0.42, 1.091, 23.243], [8.704, 0.491, 17.41], [9.3, 6.855, 19.234], [2.171, 2.385, 22.869], [0.433, -0.013, 15.518], [7.42, 8.782, 23.293], [0.418, 8.783, 23.294], [0.644, 7.761, 19.562], [0.855, 2.032, 17.408], [2.22, 6.418, 19.153], [2.17, 7.636, 22.87], [3.922, 8.78, 23.292], [0.421, 3.533, 23.296], [8.149, 9.436, 15.06], [7.421, 1.09, 23.242], [4.057, 5.274, 19.614], [3.92, 1.089, 23.238], [2.171, 3.858, 21.48], [9.17, 1.136, 21.286], [5.671, 7.634, 22.866], [9.17, 7.634, 22.866], [8.848, 3.055, 18.36], [9.004, 5.365, 15.716], [1.826, 5.859, 14.309], [7.386, 4.094, 18.005], [9.366, 8.507, 17.869], [8.47, 7.859, 14.11], [7.205, 6.694, 14.658], [0.699, 8.957, 18.123], [5.922, 8.013, 17.622], [7.012, 10.314, 12.003], [8.814, 1.866, 14.556], [1.961, 4.054, 14.666], [3.108, 3.3, 15.874], [0.804, 2.612, 14.476], [5.866, 3.876, 13.946], [4.374, 6.194, 13.981], [0.927, 6.569, 15.806], [9.185, 0.344, 15.594], [2.11, 10.073, 17.583], [3.791, 7.734, 18.972], [4.766, 3.074, 12.728], [2.612, 8.204, 14.132]]}, "run_times": ["melt and quench of 2 cells with the learned potential PET-MAD, 64 runs (166 atoms): 2,062 to 4,913 s each on 4 vCPUs (AMD EPYC, Intel Xeon).", "r²SCAN relaxation, 128 runs (166 atoms): 105 to 1,262 s each on 16 vCPUs (AMD EPYC, Intel Xeon).", "HSE06 single point, 4 runs (166 atoms): 441 to 734 s each on 16 vCPUs (AMD EPYC)."]}